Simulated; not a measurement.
{"formula": "NaInSe2", "space_group": "R-3m", "property": "relaxed structure and ground state", "method": {"name": "PBE0", "program": "dft", "in_general": "The crystal is relaxed with density functional theory in a plane-wave PAW code, using PBE0, a hybrid functional with a quarter of exact exchange, with spin. DFT starts from a learned potential's guess (PET-MAD or PET-OMat) where that lies near the starting structure, and from the starting structure too where the guess goes far. A few collinear magnetic orders are tried wherever a moment survives, and the relaxation keeps the starting symmetry unless such an order lowers it. All this is at 0 K, for perfectly ordered crystals, without zero-point energy, spin–orbit coupling, a Hubbard U or long-range dispersion forces. Here r²SCAN relaxes each crystal first and searches its magnetic orders. PBE0 then relaxes it again on a coarser k-mesh, and its energy is corrected to the usual mesh by the change that r²SCAN shows between the two. In HSE06, where we tested it, that leaves an error of about 2 meV per atom in an insulator, and up to 20 in a metal. Where both functionals give a crystal no moments and a gap of over 0.15 eV, and r²SCAN shows that the coarser mesh displaces its structure, that is corrected in the same way.", "caveats": ["Here k is in the reciprocal axes of the conventional cell. PBE0 is meant for wide gaps. In our tests, those that it put under 5 eV were 0.5 eV too wide on average, though ZnO's and AgCl's were a little too narrow."]}, "structure": {"cell": {"a": 3.992, "c": 20.937}, "sites": [["Na", "3a", 0, 0, 0], ["In", "3b", 0, 0, 0.5], ["Se", "6c", 0, 0, 0.2397]], "relaxed_in": "PBE0", "starting_structure": "a measured one from the Crystallography Open Database", "before_relaxation": {"space_group": "R-3m", "cell": {"a": 3.972, "c": 20.89}, "sites": [["Na", "3a", 0, 0, 0], ["In", "3b", 0, 0, 0.5], ["Se", "6c", 0, 0, 0.24]]}}, "values": {"volume_Å3_per_atom": 24.08, "density_g_per_cm3": 5.1, "formation_energy_eV_per_atom": -0.944, "band_gap_eV": 2.55, "least_direct_gap_eV": 2.78, "magnetic_order": "none"}, "measured": ["Measured at an unlisted temperature: a = 3.972 Å and c = 20.890 Å (Hoppe et al., Zeitschrift für anorganische und allgemeine Chemie 309, 49, 1961; COD 1537426). The relaxed volume is 1.2% larger. In the measured cell, the relaxed fractional coordinates put every atom within 0.01 Å of its measured place."], "notes_on_the_results": {"notes": ["Relaxed NaInSe₂: space group R-3m, 4 atoms in the primitive cell, 24.08 Å³ per atom, 5.10 g/cm³", "Neighbours: Na has 6 Se at 3.03 Å [NaSe₆ octahedron, angles 83 to 97°]. In has 6 Se at 2.77 Å [InSe₆ octahedron]. Se has 3 In at 2.77 Å and 3 Na at 3.03 Å. The shortest Na–Na distance is 3.99 Å and In–In 3.99 Å.", "Formation energy: −0.944 eV per atom, from bcc Na (space group Im-3m), tetragonal In (space group I4/mmm) and trigonal Se (space group P3_121).", "Magnetism: no moments.", "r²SCAN had relaxed the crystal to 24.08 Å³ per atom.", "Band gap (PBE0): 2.55 eV, indirect, from a point near k = (0, 0.13, 1.05) to the zone-boundary point k = (0, 0.5, 1). The least direct gap is 2.78 eV, at Γ. On this structure r²SCAN's gap is 1.53 eV, and its least direct gap is 1.77 eV. Here k is in the reciprocal axes of the conventional cell. PBE0 is meant for wide gaps. In our tests, those that it put under 5 eV were 0.5 eV too wide on average, though ZnO's and AgCl's were a little too narrow."]}, "run_times": {"this_calculation": ["r²SCAN single point, 4 runs (4 atoms): from 2 s (50 k-points) to 5 s (108 k-points, spin-polarised) on 4 vCPUs (Intel Xeon), summing to 15 s.", "r²SCAN relaxation (4 atoms, 108 k-points, 5 steps): 9 s on 4 vCPUs (Intel Xeon).", "PBE0 relaxation (4 atoms, 50 k-points, 5 steps): 32 s on 16 vCPUs (AMD EPYC).", "r²SCAN single point with band energies, 3 runs (4 atoms, 108 k-points): from 4 s (bands at 43 k-points) to 5 s (bands at 74 k-points) on 4 vCPUs (Intel Xeon), summing to 14 s.", "PBE0 single point with band energies (4 atoms, 108 k-points, bands at 1 k-point): 9 s on 16 vCPUs (AMD EPYC).", "Together these used 13 vCPU-minutes."]}}